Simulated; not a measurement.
{"formula": "Y5CoIn2", "space_group": "Pbam", "property": "plasma frequency and Fermi velocity", "method": {"name": "r²SCAN", "program": "The DFT code and BoltzTraP2 26.3.1", "known_error": "In our tests on 28 metals, its plasma frequencies missed the measured ones by 13% in the median and were mostly too high, most of all in the magnets Fe and FeSn, at 1.7 and 2.6 times the measured."}, "notes": ["BoltzTraP2 interpolated the bands from 357 irreducible k-points. The sums over the Fermi surface are at 300 K, without spin–orbit coupling. The plasma frequency is Drude's, unscreened. All electrons are taken to have one mean free path λ, which isn't calculated. Correlations that make electrons heavier are left out.", "These are the figures of the magnetic order that is given, and can change much with that order.", "The remaining notes are on the crystal's structure and ground state.", "r²SCAN puts the magnetic metals Cr, Fe and Co too low in energy beside many of their compounds, so one that has been made can seem unstable, most of all where that element is among its competing phases.", "r²SCAN can give a metal moments that are too large, or that the real one lacks, and can choose the wrong order."], "caution": "The crystal's structure or ground state is in some doubt; see the notes after the results.", "structure": {"cell": {"a": 6.806, "b": 12.66, "c": 4.945}, "sites": [["Y", "2a", 0, 0, 0], ["Y", "4g", 0.1132, 0.2851, 0], ["Y", "4h", 0.1734, 0.5899, 0.5], ["Co", "2c", 0, 0.5, 0], ["In", "4h", 0.1264, 0.8465, 0.5]], "relaxed_in": "r²SCAN", "starting_structure": "a guess, made by putting other elements into a known structure and scaling its cell"}, "values": {"plasma_frequency_eV": 1.42, "rms_fermi_velocity_1e5_m_per_s": 2.01, "resistivity_times_mean_free_path_1e-16_ohm_m2": 53.8, "lowest_plasma_frequency_eV": 1.24, "highest_plasma_frequency_eV": 1.56, "resistivity_times_mean_free_path_along_best_axis_1e-16_ohm_m2": 46.8, "resistivity_times_mean_free_path_along_worst_axis_1e-16_ohm_m2": 62.4}, "ground_state": {"method": "r²SCAN", "program": "dft", "energy_above_hull_meV_per_atom": 53, "magnetic_order": "antiferromagnetic"}, "notes_on_the_results": {"notes": ["The plasma frequency is 1.56 eV along b, 1.43 along a and 1.24 along c, with a root mean square of 1.42. On their own k-mesh, these sums have 0.51 states per eV and atom at the Fermi level.", "The resistivity times λ is 46.8 × 10⁻¹⁶ Ω m² along b, 54.7 along a and 62.4 along c, with a harmonic mean of 53.8.", "The remaining notes are on the crystal's structure and ground state.", "The crystal's relaxation moved far from the starting structure."]}, "run_times": {"this_property": ["r²SCAN single point with band energies, 5 runs (16 atoms, 210 k-points, spin-polarised): from 83 s (bands at 56 k-points) to 3.1 min (bands at 320 k-points) on 16 vCPUs (Intel Xeon), summing to 11 min.", "BoltzTraP2, band interpolation and Boltzmann transport, 3 runs (16 atoms, 18 bands): from 3 s (145 irreducible k-points) to 5 s (56 irreducible k-points) on 4 vCPUs (AMD EPYC), summing to 12 s.", "Together these used 2.9 vCPU-hours."]}}